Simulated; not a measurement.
{"formula": "Ir7Zn", "space_group": "Fm-3m", "property": "plasma frequency and Fermi velocity", "method": {"name": "r²SCAN", "program": "The DFT code and BoltzTraP2 26.3.1", "known_error": "In our tests on 28 metals, its plasma frequencies missed the measured ones by 13% in the median and were mostly too high, most of all in the magnets Fe and FeSn, at 1.7 and 2.6 times the measured."}, "notes": ["BoltzTraP2 interpolated the bands from 1059 irreducible k-points. The sums over the Fermi surface are at 300 K, without spin–orbit coupling. The plasma frequency is Drude's, unscreened. All electrons are taken to have one mean free path λ, which isn't calculated. Correlations that make electrons heavier are left out."], "values": {"plasma_frequency_eV": 7.51, "rms_fermi_velocity_1e5_m_per_s": 6.12, "resistivity_times_mean_free_path_1e-16_ohm_m2": 5.91}, "structure": {"cell": {"a": 7.674}, "sites": [["Ir", "4a", 0, 0, 0], ["Ir", "24d", 0, 0.25, 0.25], ["Zn", "4b", 0.5, 0.5, 0.5]], "relaxed_in": "r²SCAN", "starting_structure": "a calculated one from the Alexandria database"}, "ground_state": {"method": "r²SCAN", "program": "dft", "energy_above_hull_meV_per_atom": 16, "magnetic_order": "none"}, "notes_on_the_results": {"notes": ["On their own k-mesh, these sums have 0.81 states per eV and atom at the Fermi level."]}, "run_times": {"this_property": ["r²SCAN single point with band energies, 3 runs (8 atoms, 432 k-points): from 10 s (bands at 35 k-points) to 18 s (bands at 165 k-points) on 4 vCPUs (AMD EPYC), summing to 41 s.", "r²SCAN single point with band energies, 6 runs (8 atoms, 432 k-points): from 9 s (bands at 320 k-points) to 17 s (bands at 1,059 k-points) on 16 vCPUs (AMD EPYC), summing to 69 s.", "BoltzTraP2, band interpolation and Boltzmann transport, 5 runs (8 atoms): from 12 s (12 bands, 35 irreducible k-points) to 40 s (12 bands, 1,059 irreducible k-points) on 4 vCPUs (AMD EPYC), summing to 1.7 min.", "Together these used 28 vCPU-minutes."]}}